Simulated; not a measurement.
{"fragment": "MoF6", "formula": "MoF6", "covered_by": "F*, 18 in the cell, or 14.5 a nm²", "face": "tetragonal MoSi₂(112)", "about": "Part of a network of reactions for the thermal atomic layer deposition of MoSi2 on itself. The slab was cut from the crystal at rev-vdW-DF2's lattice (a = 3.215, c = 7.867 Å), and is 8.3 Å thick, with its lowest 57% of atoms held and Si outermost. In rev-vdW-DF2 it had the lowest surface energy of 19 endings of 9 low-index faces that aren't polar, each in its smallest cell, at chemical potentials midway between those of the film's equilibria with its two neighbouring solids. In rev-vdW-DF2's tests of this slab with Cl, CO and an adatom, a finer k-mesh than the energies' moved an energy of adsorption by up to 0.02 eV (1.8%), a wider cell (where the site was the same) by 0.03 eV (2.3%), and more held layers by 0.09 eV (7.4%), where the percentages are of those energies' mean size. Its outer atoms shift off their symmetric places, in patterns that lie within 0.02 eV a cell of one another. The film is taken to be this form of the crystal, though it may grow in another, or be amorphous.", "method": "Plane-wave PAW DFT in our DFT code. rev-vdW-DF2 made the structures and vibrations, from starts that learned potentials proposed, and r²SCAN+rVV10, optB88-vdW and RPBE are single points on those structures. optB88-vdW is close kin to rev-vdW-DF2, so their agreement shows little. RPBE has no dispersion, so it binds large fragments too weakly, to the slab and to each other. A star marks what is adsorbed. Energies are electronic, with no zero-point energy unless they say so. PET-MAD ran with D3 dispersion. The slab is Mo24Si60, with its lowest 48 atoms held, in a cell of 1.24 nm² by 27.5 Å, with a dipole correction. Its k-mesh is 2×2 shifted for structures and 3×3 for energies, which are extrapolated from a Gaussian smearing of 0.2 eV. Each energy had a search for lower electronic states. rev-vdW-DF2's also tested for a magnet, and the other methods have spin only where it found one. In a bond or a structure the slab's atoms are marked (s) and the layer's (l), and z is from the slab's highest atom under the layer alone. Atoms count as bonded within 1.22 times the sum of their covalent radii plus 0.1 Å, and hollows of different stacking aren't told apart. Wavenumbers are with the slab held still, so by the reduced mass the stretch of a bond to one of its atoms is too low, by up to about half where that atom is much the lighter. The layer is held still too, so the stretch of a heavy atom's bond to one of its light atoms can be several times too low. The layer's copies are spectators, and whatever the equation names is added to them. Every structure has that same count, which stay whole on the slab but are arranged anew, and its energy is taken against the layer alone, as its own search arranged it, which needn't be the lowest way. What is added can squeeze the spectators into the rest of a small cell, which can cost more than on a wide face at this coverage. Only a metal atom that is added, bare or in a complex, may bond to spectators, and not if one of its ligands is their like. Any other bond to one counts as another species, and so as another step. Whether such a layer would form, or last at a process's temperature, isn't tested here.", "the_layer_alone_in_rev-vdW-DF2": {"copies_by_their_bonds": {"F to 1 Si": 13, "F to 1 Mo and 1 Si": 3, "F to 2 Si": 2}, "it_rebuilds_the_face": "It moves atoms of the slab by up to about 1.5 Å."}, "known_errors": ["Against 9 binding energies of H, O and small molecules on Ru, Rh and Ir, derived from measurements, the mean absolute error was 0.33 eV (29% of the mean size) in rev-vdW-DF2, 0.49 (43%) in r²SCAN+rVV10, 0.33 (29%) in optB88-vdW and 0.29 (25%) in RPBE. In rev-vdW-DF2, all of them were too strong. RPBE's error is mostly that of NH₃ and two alkanes, which it binds too weakly or not at all. In rev-vdW-DF2, 7 differences between them of over 0.2 eV (0.61 on average) were 25% off, and 100% had the right sign. So rev-vdW-DF2 missed our pass mark (0.2 eV and 25%, with differences under 50% off and 85% right in sign). Trends between faces are barely tested. No measured case had a halogen, a precursor or a large ligand, or was on Mo or a compound.", "In all 26 whole reactions that were checked against tabulated enthalpies (of metal halides, carbonyls and RuO₄), all four methods put the way from the gaseous precursor to the film too far uphill, by a mean 1.6 to 1.9 eV a molecule (47% to 57% of the mean size). Their spread doesn't show this error, and how it's shared among the steps is unknown.", "That check is of clean faces. Among spectators only two values were checked, water's binding among O on Ru and CO's barrier to burning among O on Rh (with 0.44 of a layer, against the measured 0.5), and the mean absolute error was 0.18 eV (20% of the mean size) in rev-vdW-DF2, 0.33 (37%) in r²SCAN+rVV10, 0.18 (21%) in optB88-vdW and 0.27 (30%) in RPBE. These are too few for a pass.", "A lower arrangement may exist. A fragment that is no step's reactant has seldom had such a start.", "Of 161 random states and tops on covered faces, a search twice as long from another seed found one lower by over 0.1 eV for 29 (18%), by 1.12 eV at most, and only a higher one for 25. It found one for 1 of the 2 that had none.", "In 14 random cases with no spin in the narrower cells, VASP's r²SCAN+rVV10 gave the saddles' heights over their two ends within 0.008 eV of this program's on average (1.0% of their mean size), and 0.04 eV at worst."], "search": "The learned potential PET-MAD relaxed 112 starts, and then 96 changes to the lowest. The starts brought the free molecule down onto the layer or into a hole in it, or took its poses from the clean face, so a lower form may lie behind a barrier. Some were set aside, as one of the slab's atoms left its site (32 starts); it bonded to a spectator (9 starts); it broke up (3 starts); a spectator rose out of contact with the slab (2 starts). Another learned potential relaxed the lowest again. DFT relaxed 6 of the proposed structures.", "reaction": "MoF6(g) → MoF6*", "its_energy_eV": {"covered": {"rev-vdW-DF2": -0.53, "r²SCAN+rVV10": -0.82, "optB88-vdW": -0.8, "RPBE": 0.33, "range": "1.15 eV, 185% of their mean size (0.29 eV without RPBE)", "signs": "differ, but only by RPBE's"}, "clean": {"rev-vdW-DF2": -2.46, "r²SCAN+rVV10": -3.16, "optB88-vdW": -2.69, "RPBE": -1.92}}, "rise_from_the_clean_face_eV": {"rev-vdW-DF2": 1.93, "r²SCAN+rVV10": 2.33, "optB88-vdW": 1.89, "RPBE": 2.25, "range": "0.44 eV, 21% of their mean size (0.44 eV without RPBE)", "signs": "agree"}, "in_rev-vdW-DF2": {"bonded": "F to 1 Si", "bonded_on_the_clean_face": "F to 1 Si (×2)", "bonds_to_the_slab_Å": {"F2–Si(s)": [1.76]}, "own_bonds_Å": {"Mo1–F2": 2.21, "Mo1–F3": 1.86, "Mo1–F4": 1.83, "Mo1–F5": 1.82, "Mo1–F6": 1.82, "Mo1–F7": 1.86}, "bader_charge_e": -0.53, "bader_charges_e": {"Mo1": 2.89, "F2": -0.83, "F3": -0.53, "F4": -0.51, "F5": -0.51, "F6": -0.5, "F7": -0.54}, "work_function_eV": {"the_layer_alone": 6.78, "with_it": 6.63}, "moment_of_the_cell_μB": 0.57, "to_the_nearest_spectators_Å": ["F2–F(l) 2.73", "F2–F(l) 2.76", "F5–F(l) 2.76"], "structure_Å": "Mo1 0.00 0.00 2.94; F2 0.19 0.20 0.75; F3 1.26 1.36 3.09; F4 -1.31 1.22 2.59; F5 1.32 -1.21 2.60; F6 -0.14 -0.14 4.76; F7 -1.25 -1.36 2.69; Si(s) 0.60 0.54 -0.92; F(l) -2.36 0.67 -0.09; F(l) -1.50 -1.78 -0.18; F(l) 3.18 -0.02 0.94"}, "doubts": ["Some of these results are doubtful; see the notes after them."], "notes_on_the_results": {"doubts": ["MoF6*, with the layer, moves an atom of the slab by about 1.37 Å, so it doesn't simply lie on the face as that was cut.", "On PET-MAD 18 of 112 starts of MoF6* broke up, so it may split where it reaches the slab, as most of those starts put it in a ready hole in the layer. Its state is only the lowest that stayed whole.", "In MoF6* on the clean face one Mo–F bond is 2.40 Å, against another's 1.86, so that ligand has nearly left."]}, "run_times": ["a search for a fragment's layers with the learned potential PET-MAD (113 atoms): 2,383 s on 16 vCPUs (AMD EPYC).", "anneals by molecular dynamics, and relaxations with a learned potential, and not DFT (102 atoms): 85 s on one shared H100.", "relaxations with a learned potential, and not DFT, 2 runs (102 to 109 atoms): 3 s each on one shared H100.", "rev-vdW-DF2 relaxation of a slab in our DFT code, 11 runs (102 to 109 atoms): 80 to 963 s each on 16 vCPUs (AMD EPYC, Intel Xeon).", "rev-vdW-DF2 single point on a slab in our DFT code, with a search for lower electronic states, 5 runs (102 atoms): 22 to 249 s each on 16 vCPUs (AMD EPYC, Intel Xeon).", "a search for a fragment's poses with the learned potential PET-MAD (91 atoms): 348 s on 16 vCPUs (AMD EPYC).", "a search for a fragment's poses among spectators with the learned potential PET-MAD (109 atoms): 1,413 s on 16 vCPUs (AMD EPYC).", "r²SCAN+rVV10 single point on a slab in our DFT code, with a search for lower electronic states, 2 runs (102 atoms): 137 to 148 s each on 16 vCPUs (AMD EPYC).", "optB88-vdW single point on a slab in our DFT code, with a search for lower electronic states, 2 runs (102 atoms): 47 to 64 s each on 16 vCPUs (AMD EPYC, Intel Xeon).", "RPBE single point on a slab in our DFT code, with a search for lower electronic states, 2 runs (102 atoms): 27 to 32 s each on 16 vCPUs (AMD EPYC).", "rev-vdW-DF2 single point on a slab in our DFT code, with a search for lower electronic states (109 atoms): 218 s on 32 vCPUs (AMD EPYC).", "rev-vdW-DF2 force constants of an adsorbate by finite differences in our DFT code, 2 runs (109 atoms): 548 to 1,833 s each on 16 vCPUs (Intel Xeon).", "r²SCAN+rVV10 single point on a slab in our DFT code, with a search for lower electronic states (109 atoms): 805 s on 32 vCPUs (AMD EPYC).", "optB88-vdW single point on a slab in our DFT code, with a search for lower electronic states (109 atoms): 172 s on 32 vCPUs (AMD EPYC).", "RPBE single point on a slab in our DFT code, with a search for lower electronic states (109 atoms): 173 s on 32 vCPUs (AMD EPYC)."]}